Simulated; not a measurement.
{"formula": "Zr3Be2B4", "space_group": "C2/m", "property": "plasma frequency and Fermi velocity", "method": {"name": "r²SCAN", "program": "The DFT code and BoltzTraP2 26.3.1", "known_error": "In our tests on 28 metals, its plasma frequencies missed the measured ones by 13% in the median and were mostly too high, most of all in the magnets Fe and FeSn, at 1.7 and 2.6 times the measured."}, "notes": ["BoltzTraP2 interpolated the bands from 578 irreducible k-points. The sums over the Fermi surface are at 300 K, without spin–orbit coupling. The plasma frequency is Drude's, unscreened. All electrons are taken to have one mean free path λ, which isn't calculated. Correlations that make electrons heavier are left out."], "values": {"plasma_frequency_eV": 4.85, "rms_fermi_velocity_1e5_m_per_s": 5.87, "resistivity_times_mean_free_path_1e-16_ohm_m2": 12.8, "lowest_plasma_frequency_eV": 4.54, "highest_plasma_frequency_eV": 5.02, "resistivity_times_mean_free_path_along_best_axis_1e-16_ohm_m2": 11.9, "resistivity_times_mean_free_path_along_worst_axis_1e-16_ohm_m2": 14.2}, "structure": {"cell": {"a": 9.097, "b": 3.307, "c": 6.766, "beta": 98.17}, "sites": [["Zr", "2a", 0, 0, 0], ["Zr", "4i", 0.3356, 0, 0.3311], ["Be", "4i", 0.3883, 0, 0.7223], ["B", "4i", 0.0522, 0, 0.3977], ["B", "4i", 0.2759, 0, 0.9516]], "relaxed_in": "r²SCAN", "starting_structure": "a calculated one from the Alexandria database"}, "ground_state": {"method": "r²SCAN", "program": "dft", "energy_above_hull_meV_per_atom": 12, "magnetic_order": "none"}, "notes_on_the_results": {"notes": ["The plasma frequency is 5.02 eV at 20° from c, 4.97 along b and 4.54 at 20° from the normal to the bc plane, with a root mean square of 4.85. On their own k-mesh, these sums have 0.29 states per eV and atom at the Fermi level.", "The resistivity times λ is 11.9 × 10⁻¹⁶ Ω m² along b, 12.5 at 24° from [10−1] and 14.2 at 7° from [101], with a harmonic mean of 12.8."]}, "run_times": {"this_property": ["r²SCAN single point with band energies, 3 runs (9 atoms, 480 k-points): from 4 s (bands at 208 k-points) to 11 s (bands at 320 k-points) on 16 vCPUs, summing to 19 s.", "BoltzTraP2, band interpolation and Boltzmann transport, 2 runs (9 atoms, 4 bands): 6 s (578 irreducible k-points) and 7 s (208 irreducible k-points) on 4 vCPUs (AMD EPYC).", "Together these used 5.9 vCPU-minutes."]}}